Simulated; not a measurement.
{"formula": "RhPt3", "space_group": "Cmmm", "property": "plasma frequency and Fermi velocity", "method": {"name": "r²SCAN", "program": "The DFT code and BoltzTraP2 26.3.1", "known_error": "In our tests on 28 metals, its plasma frequencies missed the measured ones by 13% in the median and were mostly too high, most of all in the magnets Fe and FeSn, at 1.7 and 2.6 times the measured."}, "notes": ["BoltzTraP2 interpolated the bands from 3630 irreducible k-points. The sums over the Fermi surface are at 300 K, without spin–orbit coupling. The plasma frequency is Drude's, unscreened. All electrons are taken to have one mean free path λ, which isn't calculated. Correlations that make electrons heavier are left out.", "These are the figures of the magnetic order that is given, and can change much with that order.", "The remaining notes are on the crystal's structure and ground state.", "The magnetic orders were compared without spin–orbit coupling, which is strong on Rh, and can change which is lowest."], "caution": "The crystal's structure or ground state is in some doubt; see the notes after the results.", "structure": {"cell": {"a": 5.533, "b": 7.835, "c": 2.764}, "sites": [["Rh", "2a", 0, 0, 0], ["Pt", "2b", 0.5, 0, 0], ["Pt", "4f", 0.25, 0.25, 0.5]], "relaxed_in": "r²SCAN", "starting_structure": "a calculated one from the Alexandria database"}, "values": {"plasma_frequency_eV": 7.46, "rms_fermi_velocity_1e5_m_per_s": 4.78, "resistivity_times_mean_free_path_1e-16_ohm_m2": 4.76, "lowest_plasma_frequency_eV": 7.38, "highest_plasma_frequency_eV": 7.57, "resistivity_times_mean_free_path_along_best_axis_1e-16_ohm_m2": 4.51, "resistivity_times_mean_free_path_along_worst_axis_1e-16_ohm_m2": 4.94, "spin_polarisation_of_current_percent": -6}, "ground_state": {"method": "r²SCAN", "program": "dft", "energy_above_hull_meV_per_atom": 18, "magnetic_order": "ferromagnetic"}, "notes_on_the_results": {"notes": ["The plasma frequency is 7.57 eV along c, 7.44 along b and 7.38 along a, with a root mean square of 7.46.", "The resistivity times λ is 4.51 × 10⁻¹⁶ Ω m² along c, 4.84 along b and 4.94 along a, with a harmonic mean of 4.76.", "The mean plasma frequency is 5.12 eV for the majority spin and 5.43 eV for the minority spin, which add in squares. In these sums the two spins have 0.69 and 0.71 states per eV and atom, with root-mean-square velocities of 4.66 and 4.89 × 10⁵ m/s. With one relaxation time, the current's spin polarisation is 6%, in favour of the minority spin.", "The remaining notes are on the crystal's structure and ground state.", "The crystal lies 18 meV per atom above another structure of this formula, one from the Materials Project in space group I4/mmm.", "DFT often gives a metal weak moments that the real one lacks, so this one's may not be real.", "Spin–orbit coupling takes the ground state's largest spin moment from 0.79 to 0.42 μB."]}, "run_times": {"this_property": ["r²SCAN single point with band energies, 12 runs (4 atoms, 3,456 k-points, spin-polarised): from 11 s (bands at 671 k-points) to 42 s (bands at 726 k-points) on 16 vCPUs, summing to 5.3 min.", "BoltzTraP2, band interpolation and Boltzmann transport, 3 runs (4 atoms, 26 bands): from 25 s (198 irreducible k-points) to 42 s (1,343 irreducible k-points) on 4 vCPUs (AMD EPYC), summing to 1.8 min.", "BoltzTraP2, band interpolation and Boltzmann transport (4 atoms, 26 bands, 3,630 irreducible k-points): 1.8 min on 32 vCPUs (AMD EPYC).", "Together these used 2.5 vCPU-hours."]}}